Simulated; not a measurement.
{"formula": "SrCaMgSbP", "space_group": "Cmc2_1", "property": "refractive index and optical absorption", "method": {"name": "r²SCAN+rVV10 by independent particles, moved to HSE06's gap, without excitons, local fields, phonons or spin–orbit coupling", "program": "dft", "known_error": "In our tests on 54 crystals with direct gaps over 1.2 eV, it missed the refractive index measured below the gap by 3% on average, while Abbe numbers were about a quarter too high, and absorption near the edge was often only half the measured."}, "notes": ["If p, d or f levels of Sb form a band edge, spin–orbit coupling mixes them, which can shrink the spread between polarisations.", "The onsets share the error of HSE06's gap. In our tests on 150 semiconductors to which it gave 1 to 4 eV, HSE06 missed the measured gap by 0.3 eV on average, and was up to about 1 eV too narrow in ionic ones.", "Coordinates of k are in the reciprocal axes of the conventional cell.", "The remaining notes are on the crystal's structure and ground state.", "The gap in r²SCAN+rVV10 is typically 20 to 30% too narrow, by our tests."], "caution": "Some of these results are doubtful; see the notes after them.", "structure": {"cell": {"a": 4.42, "b": 16.774, "c": 7.64}, "sites": [["Sr", "4a", 0, 0.2158, 0], ["Ca", "4a", 0, 0.0372, 0.3718], ["Mg", "4a", 0, 0.4034, 0.2028], ["Sb", "4a", 0, 0.4323, 0.5782], ["P", "4a", 0, 0.1656, 0.6154]], "relaxed_in": "r²SCAN+rVV10", "starting_structure": "a calculated one from the Open Quantum Materials Database"}, "values": {"refractive_index_at_long_wavelengths": 2.83, "electronic_permittivity": 8.02, "refractive_index_at_589_nm": 3.35, "refractive_index_at_589_nm_by_polarisation": {"along a": 3.25, "along b": 3.38, "along c": 3.44}, "birefringence_at_long_wavelengths": 0.043, "birefringence_at_589_nm": 0.195, "abbe_number": null, "onset_of_direct_absorption_at_1_per_μm_eV": 1.66, "onset_above_band_gap_eV": 0.18, "onset_of_direct_absorption_at_10_per_μm_eV": 2.7, "direct_absorption_at_589_nm_per_μm": 3.2, "efficiency_of_an_ideal_solar_cell_0.5_μm_thick_by_direct_absorption_percent": 23.9}, "ground_state": {"method": "r²SCAN+rVV10", "program": "dft", "energy_above_hull_meV_per_atom": 15, "magnetic_order": "none"}, "notes_on_the_results": {"notes": ["Every transition is moved up by 0.28 eV, which makes the least direct gap 1.64 eV, as in HSE06. The band gap in HSE06 is 1.48 eV, and without phonons nothing is absorbed between the two.", "The transition across r²SCAN+rVV10's least direct gap, at the zone-boundary point k = (0, 1, 0), is allowed: its Kane energy 2|p|²/m is 1.04 eV, as a mean over polarisations (3.1 along a, 0.00 along b and 0.00 along c).", "Some polarisation reaches 1 per μm at 1.64 eV, and at 2.04 eV all of them do, a spread of 0.40 eV. By axis, it is first reached at 1.64 eV along a, 2.04 eV along b and 1.98 eV along c.", "Up to 9 eV, the mean ε₂, smoothed, has a peak of 13 at 4.0 eV.", "Light of 589 nm lies above the direct gap, so the index there is the real part of a complex one, which we haven't tested and which can change fast with the wavelength. The mean index rises by 0.4062 from 656 to 486 nm, for an Abbe number of 5.8, which doesn't count, since the crystal absorbs at or near those wavelengths.", "Sunlight (AM1.5G) offers 29.8 mA/cm² above the band gap of 1.48 eV, of which a film 500 nm thick on a mirror, with no reflection at its front, absorbs 22.1 by direct transitions. With only the radiative loss of a perfect absorber with that gap, a film's efficiency would be 23.9%.", "Spin–orbit coupling, which is left out, narrows the least direct gap by 0.12 eV, and may move the onsets by as much."]}, "run_times": {"this_property": ["HSE06 single point with band energies (10 atoms, 48 k-points, bands at 1 k-point): 27 s on 16 vCPUs (AMD EPYC).", "r²SCAN+rVV10 single point with independent-particle optics, 2 runs (10 atoms, 60 k-points): 37 s (1 k-point for the optics, 36 empty bands) and 5.6 min (71 empty bands) on 4 vCPUs (AMD EPYC).", "Together these used 32 vCPU-minutes."]}}